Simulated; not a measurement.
{"formula": "K2ZrTeS2", "space_group": "Cmcm", "property": "electric field gradients and quadrupole couplings", "method": {"name": "r²SCAN+rVV10", "program": "dft", "known_error": "In our tests on 74 crystals, 83 quadrupole couplings of various elements lay typically 10% from the measured ones, and within 25% four times in five, though small ones can be far off."}, "notes": ["The gradients are for atoms at rest. Vzz is the tensor's principal value of largest size. A coupling is the size of eQVzz/h, for the isotope's tabulated quadrupole moment Q (Stone, IAEA, INDC(NDS)-0833, 2021).", "Spin–orbit coupling is left out, which can move the gradients at and beside Te. In our tests it moved some heavy elements' by next to nothing, and Bi's in Bi₂Se₃ by over half.", "The remaining notes are on the crystal's structure and ground state.", "The gap in r²SCAN+rVV10 is typically 20 to 30% too narrow, by our tests."], "caution": "Some of these results are doubtful; see the notes after them.", "values": {"sites": {"K": {"Vzz_1e21_V_per_m2": -1.27, "asymmetry": 0.85, "Vzz_axis": "at 51° to its shortest bond (to S)", "isotope": "39K", "quadrupole_coupling_size_MHz": 1.85, "highest_NQR_line_MHz": 1.03}, "Zr": {"Vzz_1e21_V_per_m2": 8.36, "asymmetry": 0.28, "isotope": "91Zr", "quadrupole_coupling_size_MHz": 35.6, "highest_NQR_line_MHz": 10.5}, "Te": {"Vzz_1e21_V_per_m2": -1.93, "asymmetry": 0.27}, "S": {"Vzz_1e21_V_per_m2": 0.6, "asymmetry": 0.22, "isotope": "33S", "quadrupole_coupling_size_MHz": 1.0, "highest_NQR_line_MHz": 0.505}}}, "structure": {"cell": {"a": 11.686, "b": 9.233, "c": 6.815}, "sites": [["K", "8g", 0.1705, 0.1876, 0.25], ["Zr", "4c", 0, 0.5749, 0.25], ["Te", "4c", 0, 0.8671, 0.25], ["S", "8e", 0.3525, 0, 0]], "relaxed_in": "r²SCAN+rVV10", "starting_structure": "a guess, made by putting other elements into another crystal's structure, and relaxing or resizing it with learned potentials"}, "ground_state": {"method": "r²SCAN+rVV10", "program": "dft", "energy_above_hull_meV_per_atom": 0, "magnetic_order": "none"}, "notes_on_the_results": {"notes": ["Where the asymmetry is near 1, Vzz's sign and axis say little."]}, "run_times": {"this_property": ["r²SCAN+rVV10 single point with electric field gradients (12 atoms, 96 k-points): 36 s on 4 vCPUs (Intel Xeon)."]}}